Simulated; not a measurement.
{"formula": "Ti3Al2O", "space_group": "P4_132", "property": "orbital make-up of the electronic states", "method": {"name": "r²SCAN, with Löwdin's projections of the states", "program": "our DFT code", "known_error": "In our tests on 61 crystals, our DFT code and VASP agreed within 0.05 eV on a centre and 1 point on a share nine times in ten, but another choice of orbitals often changes a share by 10 to 60% of itself, and typically moves a centre by 0.1 eV, or by 0.3 for an early metal's d and 0.7 for a metal's p."}, "notes": ["Our DFT code projects the states on free atoms' orbitals, made orthogonal by Löwdin's method, and our own script averages over energy, so counts and shares are approximate.", "A shell's centre is the mean energy of the middle 80% of its filled states, over all its element's atoms, and its marks are the means around their 10% and 90% points. Its count includes its share of the bonds, so a formally empty shell has one too.", "What a shell has below the lowest energy that is counted, as in the 2s bands of N, O and F, is left out, so its count can be short.", "Energies are from the Fermi level, and states are counted down to −12 eV. A shell may have gaps between its marks, so its centre is a mean and needn't be a level. Weight in a distant band can pull a mark far out, and the centre too.", "Densities of states are of both spins, and are converged to about 5%, except beside narrow peaks and in dips. Those at the Fermi level are averaged over about 0.1 eV, so beside a steep edge they take in its tail.", "The rest of the states lies in shells that aren't named, such as most elements' outer s, or in no orbital, as between the atoms. Most metals' empty p shells aren't projected on, so their neighbours' counts and shares take in part of that weight."], "values": {"filled_shells": {"Ti 3d": {"electrons_per_atom": 2.9, "centre_eV": -1.65, "lower_mark_eV": -6.0, "upper_mark_eV": -0.4}, "Al 3p": {"electrons_per_atom": 2.5, "centre_eV": -3.15, "lower_mark_eV": -6.9, "upper_mark_eV": -1.2}, "O 2p": {"electrons_per_atom": 4.9, "centre_eV": -6.89, "lower_mark_eV": -7.8, "upper_mark_eV": -5.6}}, "states_at_the_fermi_level_per_eV_per_atom": 0.37, "mean_states_per_eV_per_atom_in_ranges_from_the_fermi_level": {"−1.5 to 0 eV": 0.67, "−0.3 to 0 eV": 0.35, "0 to 0.3 eV": 0.47, "0 to 1.5 eV": 0.54}, "shares_at_the_fermi_level_percent": {"Ti 3d": 82, "Al 3p": 8, "O 2p": 2, "the rest": 8}, "states_at_the_fermi_level_per_eV_per_atom_of_its_element": {"Ti 3d": 0.61, "Al 3p": 0.095, "O 2p": 0.047}}, "structure": {"cell": {"a": 6.885}, "sites": [["Ti", "12d", 0.125, 0.2073, 0.4573], ["Al", "8c", 0.0719, 0.0719, 0.0719], ["O", "4a", 0.375, 0.375, 0.375]], "relaxed_in": "r²SCAN", "starting_structure": "a calculated one from the Alexandria database"}, "ground_state": {"method": "r²SCAN", "program": "our DFT code", "energy_above_hull_meV_per_atom": 0, "magnetic_order": "none"}, "notes_on_the_results": {"notes": ["Within 1.5 eV of the Fermi level the density of states, per eV and atom and averaged over about 0.1 eV, is highest (1.25) at −0.50 eV. It stays above half of that from −1.23 to −0.33 eV. Within 1.5 eV of the Fermi level it is lowest (0.023) at −1.40 eV."]}, "run_times": {"this_property": ["Our DFT code, r²SCAN single point with density of states (24 atoms, 5×5×5 k-mesh, 10×10×10 k-mesh for the density of states): 28 s on 16 vCPUs (AMD EPYC)."]}}